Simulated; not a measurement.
{"material": "amorphous SiO₂/largely crystalline HfO₂ with an oxide layer of Zr, at 3.6×10¹⁴ cations/cm²", "family": "thinner and thicker dipole layers between amorphous silica and largely crystalline hafnia", "design": {"dopant": "Zr", "codopant": null, "share": 50, "cations": 4}, "added_cations_1e14_per_cm2": {"Zr": 3.63}, "method": "Learned potentials made this structure. NEP89 quenched the two films, and PET-MAD relaxed them, and then, with every mass set to 25 u, melted the middle of the stack at 5000 K, held it at 3200 K for 4.5 ps, cooled it to 1400 K in 9 ps and then to 100 K, and relaxed it. r²SCAN at 500 eV (PAW, Γ point, dipole correction) then relaxed it for up to 12 steps, towards 0.12 eV/Å. Atoms tagged 0 stayed where the potentials put them, and those tagged 2 moved as one body. The undoped stacks' and crystalline oxides' values were calculated beforehand in the DFT code, with the same PAW files. A threshold shift is the vacuum step of a blank, which is the same stack with a layer of HfO₂, less this stack's. The blank's layer has as many cations as this one. What HSE06 adds to the blank is taken from a blank with eight. No cell was tested for whether bonds still join the silica to the hafnia.", "check_against_measurements": "At this dose the method failed its check. With La, Al and Y, mean shifts from the blank were 0.165 V off, where predicting no shift gives 0.166, though the three came out in the measured order. From the stack with no layer, which wasn't the check's zero, they were 0.05 V off. The measured values were interpolated or scaled from other doses, and the other elements and quantities are unchecked at this one. No measured shift was compared for Zr.", "limits": "There is no silicon channel, gate metal or fixed charge, and the layer was put at the interface by hand. The potentials have no explicit long-range electrostatics. PET-MAD's energies favour large dipoles more than r²SCAN's do, so it probably exaggerates differences between layers. The slab's free faces can set its gap. The melt's height is fixed by an assumed volume for each oxide, which the added thickness mostly repeats.", "note": "This is one small glass. Its step scatters from glass to glass by 0.6 to 1.2 V, depending on the layer, so only the mean of many is a prediction. A state's shares are as the DFT code divides it among the atoms, and another division would give other shares.", "zero_of_the_shifts": "The blank only adds HfO₂ to HfO₂, which should shift nothing, yet its vacuum step lies 0.21 ± 0.05 V from that of the stack with no layer, for an unknown cause. So the zero of these shifts is unsure by about that much, and those from the blank were mostly more negative than the measured ones. This layer's mean shift is negative from the blank and positive from the stack with no layer, so the calculation doesn't show which way it moves a threshold.", "threshold_shift_of_all_cells_V": {"mean": -0.005, "standard_error": 0.066, "cells": 126, "mean_from_the_stack_with_no_layer": 0.207}, "r2SCAN": {"vacuum_step_hafnia_less_silica_eV": -0.693, "slab_gap_eV": 4.023, "highest_filled_state_shares": {"Si": 0.01, "O": 0.94, "Hf": 0.05, "Zr": 0.0}, "lowest_empty_state_shares": {"Si": 0.01, "O": 0.36, "Hf": 0.17, "Zr": 0.46}, "threshold_shift_V": -0.751, "largest_force_left_eV_per_angstrom": 0.1, "dopants": {"Zr": {"effective_coordination_number": 4.55, "oxygen_bond_angstrom": 2.043, "share_of_its_oxygens_on_Si": 0.5, "share_of_its_oxygens_on_Hf": 0.56}}, "Si_O_Si_bridges": 42, "oxygens_on_one_Si": 12, "O_O_bonds": 0}, "structure_from_the_learned_potentials": {"cell_angstrom": [10.5, 10.5, 28.0], "elements": "Si O O O O O O Si O Si O O Si O Si Si O O O O O O O Si O Si Si Si O Si O O Si O Si O O O Si Si O O O O O O Si Si O O O O O O Si Si O O O O O Si Si O O O O Si O Si O Si Hf O O Hf O O Hf Hf Hf O O Hf O O Hf O O O O O O Hf Hf O O Hf O O O O O O O O Hf O O Hf O O Hf Hf O O Hf O O O O O O Hf O Hf O O O Hf O O O Hf Hf Hf Hf O O O O O Hf Hf O O O O Zr O O O Zr Zr O Zr", "tags": "111010101010111010011001010101100011111010010110000111001101001101000001211112221112221121212212111211121112221221221211222121111212212121212222111111111111", "positions_angstrom": [[7.228, 3.631, 13.375], [2.646, 10.264, 11.293], [1.648, 4.8, 14.658], [4.388, 4.452, 6.148], [0.081, 0.052, 10.855], [7.135, 4.186, 6.08], [2.011, 2.357, 11.816], [8.097, 5.47, 6.456], [6.47, 3.058, 12.054], [2.338, 1.19, 5.892], [6.339, 1.571, 9.848], [5.652, 2.505, 7.525], [5.707, 7.657, 9.728], [6.931, 6.605, 9.945], [9.164, 4.895, 11.525], [0.326, 8.301, 8.517], [7.124, 0.469, 11.977], [5.387, 7.601, 8.125], [7.51, 8.94, 7.058], [6.348, 8.576, 12.874], [0.697, 8.246, 11.706], [2.685, 3.723, 7.86], [7.8, 0.941, 7.649], [0.637, 2.907, 11.073], [9.202, 10.196, 5.503], [6.083, 1.653, 11.422], [0.176, 9.542, 5.834], [1.924, 6.399, 14.746], [9.549, 5.746, 5.755], [3.113, 1.319, 11.199], [9.191, 6.499, 11.644], [5.148, 8.707, 5.863], [6.307, 1.23, 8.297], [0.181, 9.492, 7.449], [1.303, 9.51, 10.824], [4.15, 4.863, 15.923], [9.597, 8.068, 9.548], [4.546, 7.445, 10.826], [7.356, 5.241, 9.186], [5.132, 10.328, 6.12], [7.779, 2.336, 14.165], [1.743, 5.409, 5.92], [5.978, 4.854, 8.361], [2.682, 7.035, 16.094], [0.517, 6.892, 7.727], [3.373, 1.784, 9.654], [5.555, 5.476, 15.365], [0.481, 6.482, 6.153], [0.49, 7.967, 5.367], [2.345, 2.781, 5.434], [3.814, 0.568, 5.574], [6.416, 9.093, 10.21], [1.603, 8.794, 9.395], [8.133, 4.408, 10.348], [2.765, 4.144, 6.29], [6.256, 7.944, 6.795], [8.494, 4.505, 12.942], [6.16, 4.464, 14.243], [8.501, 5.274, 8.031], [4.582, 1.311, 11.876], [6.557, 0.323, 5.457], [7.849, 10.387, 6.388], [7.046, 9.347, 11.659], [2.902, 6.57, 13.438], [1.267, 0.123, 5.262], [0.921, 2.621, 9.494], [5.297, 0.058, 7.745], [2.272, 2.344, 8.605], [1.971, 1.234, 7.475], [5.749, 4.013, 6.971], [7.004, 6.656, 6.176], [9.71, 7.895, 11.153], [9.982, 2.141, 22.302], [3.86, 9.419, 17.228], [7.215, 7.518, 19.095], [8.633, 7.942, 17.618], [0.318, 10.447, 13.723], [3.584, 3.889, 22.729], [2.142, 7.388, 21.207], [4.733, 5.638, 22.295], [0.238, 5.094, 18.689], [8.884, 1.166, 16.806], [4.788, 7.182, 18.381], [9.98, 5.64, 22.311], [5.982, 5.639, 20.71], [6.024, 0.388, 22.677], [1.419, 2.19, 18.368], [9.21, 6.138, 18.036], [8.832, 7.391, 22.738], [0.644, 7.415, 14.572], [8.836, 0.397, 22.737], [1.826, 0.288, 18.95], [8.833, 3.888, 22.733], [4.731, 9.135, 22.301], [1.92, 9.097, 17.871], [0.732, 9.133, 20.726], [6.464, 2.143, 17.216], [2.527, 3.332, 15.693], [8.606, 7.795, 15.616], [0.775, 3.891, 22.676], [4.84, 0.476, 18.979], [1.464, 5.064, 17.188], [9.998, 3.228, 18.597], [3.26, 9.137, 20.913], [10.356, 8.897, 17.386], [1.02, 2.364, 16.48], [3.227, 5.946, 17.737], [8.511, 2.141, 20.914], [0.776, 0.39, 22.676], [7.397, 7.39, 21.204], [2.038, 7.273, 18.886], [3.584, 7.388, 22.728], [9.983, 9.139, 22.313], [6.292, 5.653, 18.582], [8.51, 9.142, 20.926], [3.256, 5.638, 20.912], [5.038, 2.384, 18.64], [0.739, 2.139, 20.72], [1.997, 3.933, 19.225], [1.702, 9.825, 15.961], [0.73, 5.643, 20.724], [3.263, 2.137, 20.919], [6.025, 3.895, 22.676], [8.261, 2.084, 18.448], [3.585, 0.386, 22.732], [5.525, 9.162, 18.567], [3.354, 1.763, 14.815], [7.2, 3.81, 19.082], [5.491, 6.979, 14.625], [7.398, 0.391, 21.209], [5.727, 10.351, 15.182], [8.509, 5.641, 20.923], [6.024, 7.385, 22.672], [6.862, 8.606, 14.983], [7.395, 3.891, 21.204], [3.602, 10.391, 15.322], [4.731, 2.138, 22.308], [8.65, 9.014, 11.791], [5.985, 2.145, 20.725], [4.632, 4.537, 18.533], [0.774, 7.39, 22.685], [5.985, 9.134, 20.719], [2.146, 3.888, 21.203], [2.147, 0.387, 21.205], [6.574, 5.709, 16.599], [8.323, 10.043, 14.468], [9.824, 2.288, 11.802], [6.872, 9.035, 17.025], [9.469, 0.504, 12.523], [3.344, 2.426, 17.559], [3.643, 9.299, 13.703], [0.216, 4.479, 11.237], [4.308, 7.707, 12.857], [10.408, 9.111, 15.178], [7.571, 0.4, 19.156], [7.338, 1.104, 15.627]]}, "structure_after_r2SCAN": {"cell_angstrom": [10.5, 10.5, 28.0], "elements": "Si O O O O O O Si O Si O O Si O Si Si O O O O O O O Si O Si Si Si O Si O O Si O Si O O O Si Si O O O O O O Si Si O O O O O O Si Si O O O O O Si Si O O O O Si O Si O Si Hf O O Hf O O Hf Hf Hf O O Hf O O Hf O O O O O O Hf Hf O O Hf O O O O O O O O Hf O O Hf O O Hf Hf O O Hf O O O O O O Hf O Hf O O O Hf O O O Hf Hf Hf Hf O O O O O Hf Hf O O O O Zr O O O Zr Zr O Zr", "tags": "111010101010111010011001010101100011111010010110000111001101001101000001211112221112221121212212111211121112221221221211222121111212212121212222111111111111", "positions_angstrom": [[7.513, 3.285, 13.386], [2.68, 10.206, 11.305], [1.682, 4.355, 14.625], [4.388, 4.452, 6.148], [0.098, -0.021, 10.917], [7.135, 4.186, 6.08], [2.018, 2.287, 11.815], [8.097, 5.47, 6.456], [6.636, 2.868, 12.092], [2.338, 1.19, 5.892], [6.371, 1.501, 9.857], [5.652, 2.505, 7.525], [5.69, 7.585, 9.726], [6.948, 6.574, 9.943], [9.191, 4.822, 11.526], [0.326, 8.301, 8.517], [7.055, 0.293, 12.034], [5.387, 7.601, 8.125], [7.51, 8.94, 7.058], [6.378, 8.295, 12.838], [0.724, 8.147, 11.683], [2.685, 3.723, 7.86], [7.8, 0.941, 7.649], [0.633, 2.815, 11.08], [9.202, 10.196, 5.503], [6.112, 1.52, 11.434], [0.176, 9.542, 5.834], [1.975, 5.952, 14.672], [9.549, 5.746, 5.755], [3.125, 1.267, 11.187], [9.199, 6.428, 11.64], [5.148, 8.707, 5.863], [6.307, 1.23, 8.297], [0.181, 9.492, 7.449], [1.324, 9.456, 10.85], [4.328, 4.476, 15.844], [9.601, 8.032, 9.541], [4.53, 7.26, 10.792], [7.369, 5.21, 9.193], [5.132, 10.328, 6.12], [8.173, 1.92, 13.983], [1.743, 5.409, 5.92], [5.978, 4.854, 8.361], [2.629, 6.547, 16.093], [0.517, 6.892, 7.727], [3.374, 1.758, 9.643], [5.782, 5.021, 15.358], [0.481, 6.482, 6.153], [0.49, 7.967, 5.367], [2.345, 2.781, 5.434], [3.814, 0.568, 5.574], [6.363, 9.016, 10.238], [1.607, 8.781, 9.391], [8.134, 4.362, 10.352], [2.765, 4.144, 6.29], [6.256, 7.944, 6.795], [8.584, 4.389, 12.965], [6.478, 3.836, 14.486], [8.501, 5.274, 8.031], [4.59, 1.302, 11.863], [6.557, 0.323, 5.457], [7.849, 10.387, 6.388], [7.034, 9.187, 11.684], [3.021, 6.117, 13.419], [1.267, 0.123, 5.262], [0.922, 2.579, 9.49], [5.297, 0.058, 7.745], [2.272, 2.344, 8.605], [1.971, 1.234, 7.475], [5.749, 4.013, 6.971], [7.004, 6.656, 6.176], [9.726, 7.826, 11.142], [10.121, 1.438, 22.264], [3.94, 8.752, 17.214], [7.452, 6.771, 19.035], [8.72, 7.145, 17.404], [0.299, 10.168, 13.749], [3.723, 3.187, 22.69], [2.28, 6.685, 21.169], [4.871, 4.935, 22.256], [0.477, 4.413, 18.641], [8.93, 0.662, 16.704], [4.919, 6.554, 18.471], [10.119, 4.937, 22.272], [6.121, 4.936, 20.672], [6.163, -0.315, 22.638], [1.518, 1.474, 18.275], [9.523, 5.432, 17.822], [8.971, 6.688, 22.699], [0.744, 7.011, 14.428], [8.974, -0.306, 22.698], [1.902, -0.421, 18.875], [8.972, 3.186, 22.694], [4.87, 8.433, 22.262], [1.975, 8.4, 17.765], [0.87, 8.43, 20.687], [6.549, 1.581, 17.22], [2.542, 2.842, 15.65], [8.7, 7.332, 15.39], [0.914, 3.189, 22.637], [4.952, -0.178, 18.94], [1.802, 4.289, 17.176], [10.136, 2.567, 18.54], [3.398, 8.434, 20.875], [10.393, 8.231, 17.265], [1.112, 1.76, 16.377], [3.425, 5.417, 17.615], [8.65, 1.438, 20.875], [0.914, -0.313, 22.637], [7.536, 6.687, 21.165], [2.109, 6.56, 18.813], [3.722, 6.685, 22.689], [10.122, 8.437, 22.274], [6.406, 4.983, 18.589], [8.649, 8.439, 20.888], [3.395, 4.936, 20.873], [5.081, 1.725, 18.609], [0.877, 1.436, 20.681], [2.119, 3.141, 19.206], [1.773, 9.329, 15.938], [0.869, 4.94, 20.685], [3.401, 1.434, 20.88], [6.164, 3.192, 22.637], [8.358, 1.443, 18.432], [3.723, -0.317, 22.693], [5.643, 8.52, 18.532], [3.45, 1.295, 14.758], [7.356, 3.183, 19.052], [5.715, 6.449, 14.49], [7.537, -0.312, 21.17], [5.82, 9.957, 15.278], [8.648, 4.938, 20.884], [6.162, 6.682, 22.633], [6.948, 8.204, 14.931], [7.534, 3.189, 21.165], [3.693, 9.96, 15.384], [4.87, 1.436, 22.269], [8.655, 8.93, 11.776], [6.124, 1.442, 20.686], [4.739, 3.895, 18.414], [0.913, 6.688, 22.647], [6.124, 8.432, 20.68], [2.285, 3.185, 21.164], [2.286, -0.316, 21.166], [6.765, 5.332, 16.62], [8.321, 9.685, 14.446], [9.838, 2.181, 11.806], [6.928, 8.302, 16.973], [9.469, 0.398, 12.615], [3.447, 1.689, 17.462], [3.758, 8.843, 13.775], [0.231, 4.397, 11.235], [4.403, 7.291, 12.844], [10.479, 8.679, 15.096], [7.694, -0.271, 19.095], [7.414, 0.766, 15.515]]}, "run_times": ["melt and quench of 2 cells with the learned potential PET-MAD, 64 runs (156 atoms): 1,876 to 5,556 s each on 4 vCPUs (AMD EPYC, Intel Xeon).", "r²SCAN relaxation, 128 runs (156 atoms): 100 to 693 s each on 16 vCPUs (AMD EPYC, Intel Xeon).", "HSE06 single point, 4 runs (156 atoms): 367 to 879 s each on 16 vCPUs (AMD EPYC, Intel Xeon)."]}